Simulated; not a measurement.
{"formula": "YNiAl4Ge2", "space_group": "R-3m", "property": "shifts of the vibrations at Γ with pressure", "method": {"name": "harmonic modes at Γ, from force constants by perturbation theory in r²SCAN, in cells with 2% less and more volume, with the shape and atoms relaxed", "program": "The DFT code, with our own scripts for the modes and their slopes", "known_error": "In our only test on a metal, Sb, the slope was nearly twice the measured one, while in 14 insulators without moments, half of 62 measured slopes, all under 10 cm⁻¹ per GPa, were met within 0.4."}, "notes": ["A Grüneisen parameter is −d ln ν/d ln V, and a slope is that times the frequency over the bulk modulus, both at zero pressure and 0 K.", "In our tests, two codes' Grüneisen parameters differed by up to 0.15 for lines above 170 cm⁻¹, and mostly by up to 0.4 for those from 90 to 150, and none under 90 was compared. For a line near 90 cm⁻¹ that pressure softens fast, they were −5.9 and −4.4.", "In our tests on 20 non-magnetic metals in r²SCAN, 1.5 times the k-points along each axis changed the highest line's Grüneisen parameter by 3% or less in 18, and by 10 and 14% in the other two.", "The k-points can move a metal's low modes far: in our tests a denser mesh raised one by half in one metal, and made a large imaginary one real in another."], "caution": "Some of these results are doubtful; see the notes after them.", "values": {"highest_mode_slope_cm-1_per_GPa": 4.5, "highest_mode_gruneisen_parameter": 1.24, "least_gruneisen_parameter_of_modes_from_50_cm-1": 1.07, "modes": [{"frequency_cm-1": 95, "symmetry": "Eu", "allowed_in": "infrared", "gruneisen_parameter": 1.2, "slope_cm-1_per_GPa": 1.2, "kinetic_energy_and_motion": "Ni 36%, Al 29%, Y 25%"}, {"frequency_cm-1": 109, "symmetry": "Eg", "allowed_in": "Raman", "gruneisen_parameter": 1.6, "slope_cm-1_per_GPa": 1.8, "kinetic_energy_and_motion": "Ge 75%, Al 25%"}, {"frequency_cm-1": 146, "symmetry": "Eu", "allowed_in": "infrared", "gruneisen_parameter": 2.1, "slope_cm-1_per_GPa": 3.3, "kinetic_energy_and_motion": "Y 52%, Ge 30%"}, {"frequency_cm-1": 169, "symmetry": "A1g", "allowed_in": "Raman", "gruneisen_parameter": 1.2, "slope_cm-1_per_GPa": 2.2, "kinetic_energy_and_motion": "Ge 90%"}, {"frequency_cm-1": 175, "symmetry": "A2u", "allowed_in": "infrared", "gruneisen_parameter": 1.62, "slope_cm-1_per_GPa": 3.0, "kinetic_energy_and_motion": "Y 72%, Ni 19%"}, {"frequency_cm-1": 203, "symmetry": "A2u", "allowed_in": "infrared", "gruneisen_parameter": 1.7, "slope_cm-1_per_GPa": 3.6, "kinetic_energy_and_motion": "Ge 59%, Al 24%; stretches Al–Ge"}, {"frequency_cm-1": 258, "symmetry": "A2u", "allowed_in": "infrared", "gruneisen_parameter": 1.23, "slope_cm-1_per_GPa": 3.3, "kinetic_energy_and_motion": "Al 80%, Ni 17%"}, {"frequency_cm-1": 284, "symmetry": "Eu", "allowed_in": "infrared", "gruneisen_parameter": 1.56, "slope_cm-1_per_GPa": 4.7, "kinetic_energy_and_motion": "Al 56%, Ni 33%"}, {"frequency_cm-1": 286, "symmetry": "A1g", "allowed_in": "Raman", "gruneisen_parameter": 1.56, "slope_cm-1_per_GPa": 4.7, "kinetic_energy_and_motion": "Al 98%; stretches Al–Ge"}, {"frequency_cm-1": 286, "symmetry": "Eg", "allowed_in": "Raman", "gruneisen_parameter": 1.46, "slope_cm-1_per_GPa": 4.4, "kinetic_energy_and_motion": "Al 77%, Ge 23%; stretches Al–Ge"}, {"frequency_cm-1": 303, "symmetry": "Eu", "allowed_in": "infrared", "gruneisen_parameter": 1.63, "slope_cm-1_per_GPa": 5.2, "kinetic_energy_and_motion": "Al 74%; stretches Al–Ge"}, {"frequency_cm-1": 312, "symmetry": "A1g", "allowed_in": "Raman", "gruneisen_parameter": 1.07, "slope_cm-1_per_GPa": 3.5, "kinetic_energy_and_motion": "Al 92%; stretches Al–Ge"}, {"frequency_cm-1": 334, "symmetry": "Eg", "allowed_in": "Raman", "gruneisen_parameter": 1.35, "slope_cm-1_per_GPa": 4.8, "kinetic_energy_and_motion": "Al 98%"}, {"frequency_cm-1": 344, "symmetry": "A2u", "allowed_in": "infrared", "gruneisen_parameter": 1.24, "slope_cm-1_per_GPa": 4.5, "kinetic_energy_and_motion": "Al 63%, Ni 35%"}], "bulk_modulus_GPa": 95, "percent_change_of_axes_for_1_percent_of_volume": {"a": 0.32, "c": 0.37}}, "structure": {"cell": {"a": 4.07, "c": 30.852}, "sites": [["Y", "3a", 0, 0, 0], ["Ni", "3b", 0, 0, 0.5], ["Al", "6c", 0, 0, 0.189], ["Al", "6c", 0, 0, 0.423], ["Ge", "6c", 0, 0, 0.2764]], "relaxed_in": "r²SCAN", "starting_structure": "a calculated one from the Open Quantum Materials Database"}, "ground_state": {"method": "r²SCAN", "program": "dft", "energy_above_hull_meV_per_atom": 0, "magnetic_order": "none"}, "notes_on_the_results": {"notes": ["If it's really a metal, free electrons largely hide the infrared lines.", "A separate calculation of its harmonic spectrum, by frozen waves, found no imaginary mode at its own wavevectors."]}, "run_times": {"this_property": ["r²SCAN relaxation in a fixed cell, 5 runs (8 atoms, 722 k-points): from 10 s (3 steps) to 20 s (5 steps) on 16 vCPUs (AMD EPYC), summing to 67 s.", "r²SCAN DFPT Γ-point phonons with their ground state, 3 runs (8 atoms, 722 k-points): 11 to 15 min each on 16 vCPUs (AMD EPYC), summing to 41 min.", "Together these used 11 vCPU-hours."]}}